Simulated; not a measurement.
{"material": "amorphous Sb₃₀As₂₂Se₃₁Te₁₇", "family": "selector and phase-change alloys", "design": {"base": "As", "second": "Te", "second_percent": 17, "third": "Se", "third_percent": 31, "fourth": "Sb", "fourth_percent": 30}, "nominal_atomic_percent": {"As": 22.0, "Sb": 30.0, "Se": 31.0, "Te": 17.0}, "method": "One cell of this glass, which learned potentials quenched from the melt and DFT then relaxed. One cell's values scatter about the glass's. The melts were cooled under a load, which was chosen to bring six trial glasses near their measured densities. So fast a quench leaves more disorder than a real glass has, and the composition may really crystallise or unmix. VASP then calculated the cells in r²SCAN+rVV10 at one k-point, without spin. A cell counts as relaxed if no force is over 0.15 eV/Å. A learned potential proposes how the ions follow a strain or a field, and directions in which it slides are pinned. That can leave one cell's modulus a fifth too high. The moduli are Voigt's averages, an upper bound. Neighbours are counted within 0.4 Å of the sum of their covalent radii but not across four-membered rings, and their means are over the atoms. The mean bond length averages each kind of bond's median. The formation energy is from the elements' crystals and molecules, whose runs had their own cutoff and k-meshes, with no correction. The electrons' responses are plain r²SCAN's. The spectrum is of independent electrons on a finer mesh, with the empty bands raised by HSE06's shift. Tauc's line is fitted where α is 100,000 to 400,000 per cm. The index is at 1550 nm, from that spectrum alone. The index leaves out the defects' absorption, below the Tauc gap or under 0.25 eV in r²SCAN. A nearly gapless cell's index can be a fifth from the others'.", "check_against_measurements": {"summary": "Against measurements on chalcogenide films and glasses, this method's mean error, and its root-mean-square error in a change, were: density 3% low and 4% (32 cases, and 1 with no value); Young's modulus 14% low and 20% (32 cases); index 7% high and 11% (18 cases); dielectric constant κ 4% high and 24% (8 cases, and 2 with no value); Tauc gap 22% low and 29% (27 cases). Over amorphous materials of all sorts, they were 1% high and 2% for 50 bond lengths, and 1% high and 13% for 53 coordination numbers. Between like materials the Tauc gap did no better than predicting no change. There were too few cases to judge dielectric constant κ. No formation energy or thermal conductivity was compared.", "properties": {"density": {"bar": "met", "least_change_taken_as_resolved": "10%"}, "Young's modulus": {"bar": "missed, with an error in a change of 20%, against a bar of 13% and 44% for predicting no change", "least_change_taken_as_resolved": "22%"}, "refractive index": {"bar": "missed, with an error in a change of 11%, against a bar of 3.5% and 22% for predicting no change", "least_change_taken_as_resolved": "13%"}, "mean bond length": {"bar": "missed, with an error in a change of 2.7% among films, against a bar of 2% and 22% for predicting no change", "least_change_taken_as_resolved": "4%"}, "mean coordination number": {"bar": "missed, with an error in a change of 13% (15% among films), against a bar of 10% and 69% for predicting no change", "least_change_taken_as_resolved": "17%"}}, "failed": {"Tauc gap, between like materials": "an error in a change of 29%, against a bar of 9% and 24% for predicting no change"}}, "atoms_in_the_cell": {"As": 22, "Sb": 30, "Se": 31, "Te": 17}, "density_g_per_cm3": 5.364, "youngs_modulus_gpa": 18.599, "mean_coordination": 2.62, "mean_bond_length_angstrom": 2.662, "formation_energy_ev_per_atom": -0.038, "refractive_index": 4.113, "tauc_gap_ev": 0.897, "bulk_modulus_gpa": 17.767, "shear_modulus_gpa": 7.016, "hse06_gap_between_levels_at_gamma_ev": 0.648, "failures": ["It gave no response to a field. Its Born charges missed their sum rule by over 0.1 e an atom, as a stalled run's can, and it is left out."], "structure_from_the_learned_potential": {"cubic_cell_side_angstrom": 14.462, "positions_angstrom": {"As": [[2.654, 6.613, 0.468], [1.146, 3.106, 10.027], [12.358, 11.93, 6.437], [2.013, 0.73, 9.973], [0.437, 13.583, 2.061], [2.677, 5.555, 12.7], [11.058, 14.153, 3.959], [11.931, 11.832, 4.002], [14.237, 3.043, 12.105], [0.252, 13.94, 8.721], [10.312, 0.399, 1.558], [3.213, 1.935, 12.907], [10.807, 3.765, 9.788], [1.601, 3.599, 13.715], [9.778, 1.55, 9.204], [14.367, 11.549, 3.397], [1.342, 0.409, 12.338], [5.528, 8.382, 2.256], [5.1, 6.695, 0.523], [9.883, 1.969, 6.735], [2.547, 9.181, 4.958], [13.629, 5.609, 8.154]], "Sb": [[8.909, 7.143, 1.12], [2.453, 9.134, 14.032], [12.34, 1.058, 5.992], [8.494, 13.733, 5.021], [12.351, 9.196, 6.951], [8.555, 4.315, 11.171], [4.492, 11.854, 11.437], [8.411, 3.257, 0.491], [5.246, 4.698, 12.443], [11.839, 6.712, 3.678], [4.41, 5.543, 8.359], [3.923, 12.387, 6.095], [0.436, 3.018, 2.767], [0.806, 6.341, 10.166], [6.968, 14.293, 12.818], [12.794, 8.088, 13.982], [12.114, 4.061, 0.221], [5.362, 1.082, 7.712], [8.414, 10.398, 11.602], [8.255, 10.229, 6.499], [11.174, 7.532, 10.114], [0.957, 5.885, 6.154], [4.823, 9.256, 8.614], [12.067, 11.85, 0.559], [2.96, 12.967, 1.086], [6.251, 7.382, 11.809], [3.571, 1.361, 4.285], [6.986, 4.664, 7.304], [4.666, 5.198, 4.51], [12.244, 12.37, 11.112]], "Se": [[4.558, 3.663, 10.153], [3.251, 11.319, 8.679], [6.342, 13.222, 7.099], [0.138, 9.634, 0.688], [11.034, 8.474, 1.898], [7.511, 2.341, 9.557], [11.208, 10.126, 13.297], [0.16, 11.871, 9.938], [8.019, 1.087, 1.916], [0.845, 0.562, 3.915], [13.383, 1.9, 1.002], [9.599, 12.685, 0.969], [2.897, 0.644, 6.727], [2.085, 12.686, 12.959], [13.792, 3.203, 8.441], [2.983, 7.007, 3.718], [13.538, 5.326, 11.857], [3.812, 9.97, 1.674], [6.607, 10.98, 9.766], [10.055, 8.413, 5.995], [4.79, 9.946, 5.282], [4.561, 13.565, 3.575], [5.13, 14.321, 10.941], [12.849, 13.62, 13.328], [6.025, 12.056, 13.673], [13.558, 8.371, 4.747], [10.139, 9.859, 9.642], [8.135, 11.299, 4.123], [10.311, 4.004, 2.122], [3.972, 8.287, 10.924], [2.674, 4.101, 7.07]], "Te": [[13.679, 8.657, 11.004], [5.418, 4.464, 1.858], [6.361, 2.351, 5.353], [12.542, 0.433, 9.847], [0.931, 11.768, 5.771], [1.86, 8.264, 7.413], [7.714, 6.722, 9.402], [9.924, 6.747, 12.759], [9.078, 13.135, 11.274], [7.502, 9.48, 0.795], [6.964, 6.679, 5.258], [10.351, 4.524, 7.282], [4.063, 1.066, 0.77], [12.986, 3.559, 4.783], [10.138, 2.204, 12.926], [9.852, 12.554, 7.32], [13.896, 5.88, 1.862]]}}, "structure_relaxed_by_dft": {"cubic_cell_side_angstrom": 14.535, "positions_angstrom": {"As": [[2.694, 6.573, 0.469], [1.284, 3.146, 10.156], [12.327, 12.053, 6.488], [2.026, 0.713, 10.062], [0.136, 13.636, 2.087], [2.788, 5.489, 12.755], [11.115, 14.278, 3.983], [11.898, 11.909, 4.088], [14.409, 3.056, 12.224], [0.254, 14.02, 8.78], [10.361, 0.431, 1.582], [3.3, 1.812, 13.013], [11.011, 3.749, 9.842], [1.731, 3.541, 13.833], [9.815, 1.616, 9.156], [14.315, 11.539, 3.417], [1.315, 0.397, 12.425], [5.408, 8.325, 2.368], [5.142, 6.626, 0.583], [9.925, 2.183, 6.727], [2.411, 9.454, 5.017], [13.806, 5.632, 8.311]], "Sb": [[8.985, 7.082, 1.196], [2.469, 9.072, 14.05], [12.327, 1.118, 6.096], [8.563, 13.822, 5.072], [12.25, 9.192, 7.174], [8.748, 4.314, 11.237], [4.609, 11.781, 11.372], [8.479, 3.314, 0.522], [5.37, 4.747, 12.497], [11.921, 6.722, 3.698], [4.595, 5.582, 8.363], [4.051, 12.584, 6.133], [0.412, 2.96, 2.834], [0.869, 6.509, 10.36], [7.088, 14.314, 12.789], [12.785, 8.119, 13.977], [12.208, 4.127, 0.246], [5.322, 1.217, 7.801], [8.373, 10.579, 11.761], [8.261, 10.302, 6.631], [11.044, 7.639, 9.922], [0.981, 5.941, 6.231], [4.744, 9.263, 8.561], [12.118, 11.906, 0.525], [2.588, 12.905, 1.039], [6.388, 7.427, 11.778], [3.602, 1.403, 4.339], [7.112, 4.656, 7.185], [4.559, 5.239, 4.469], [12.323, 12.423, 11.136]], "Se": [[4.667, 3.732, 10.206], [3.279, 11.392, 8.865], [6.384, 13.436, 7.317], [0.141, 9.643, 0.583], [11.119, 8.492, 1.903], [7.563, 2.439, 9.559], [11.219, 10.189, 13.355], [0.165, 11.919, 9.927], [8.049, 1.122, 1.892], [0.75, 0.48, 3.922], [13.466, 1.932, 0.98], [9.659, 12.77, 0.968], [2.88, 0.7, 6.766], [2.034, 12.726, 12.999], [14.074, 3.23, 8.495], [3.016, 7.081, 3.627], [13.728, 5.369, 12.021], [3.925, 10.043, 1.492], [6.631, 10.961, 9.793], [10.065, 8.616, 5.89], [4.7, 10.112, 5.227], [4.606, 13.66, 3.688], [5.17, 14.306, 11.014], [12.875, 13.691, 13.362], [6.448, 11.927, 13.572], [13.575, 8.29, 5.026], [10.153, 10.03, 9.62], [7.998, 11.421, 4.258], [10.432, 3.916, 2.158], [4.043, 8.245, 10.889], [2.754, 4.183, 7.146]], "Te": [[13.592, 8.695, 10.995], [5.396, 4.345, 1.865], [6.32, 2.346, 5.347], [12.608, 0.444, 9.885], [1.02, 11.817, 5.697], [1.874, 8.391, 7.441], [7.796, 6.772, 9.382], [9.844, 6.805, 12.989], [9.192, 13.222, 11.192], [7.446, 9.354, 0.862], [6.928, 6.693, 5.177], [10.631, 4.695, 7.367], [3.987, 0.779, 0.791], [13.051, 3.59, 4.852], [10.187, 2.265, 12.989], [9.917, 12.619, 7.367], [13.992, 5.9, 1.919]]}}, "run_times": ["melt and quench on a learned NEP in LAMMPS, and an anneal on PET-MAD-S 1.6, 6 runs (100 atoms): 1,013 to 1,378 s each on 4 vCPUs (AMD EPYC).", "r²SCAN+rVV10 relaxation in VASP, 6 runs (100 atoms): 688 to 2,828 s each on 16 vCPUs (AMD EPYC).", "r²SCAN response to a field in VASP, 3 runs (100 atoms): 1,413 to 8,298 s each on 16 vCPUs (AMD EPYC, Intel Xeon).", "r²SCAN+rVV10 elastic constants in VASP, 6 runs (100 atoms): 851 to 2,918 s each on 16 vCPUs (AMD EPYC).", "HSE06 levels in VASP, 4 runs (100 atoms): 197 to 823 s each on 16 vCPUs (AMD EPYC).", "r²SCAN optical spectrum in VASP, 4 runs (100 atoms): 404 to 1,148 s each on 16 vCPUs (AMD EPYC, Intel Xeon).", "r²SCAN response to a field in VASP, with no result: 4,417 s on 16 vCPUs (Intel Xeon).", "r²SCAN+rVV10 force constants in VASP, 2 runs (100 atoms): 528 to 612 s each on 16 vCPUs (AMD EPYC)."]}